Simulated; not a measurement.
{"formula": "Nb2Rh3Pt", "space_group": "Cmmm", "property": "Bader charges", "method": {"name": "r²SCAN, with Bader's analysis of the density", "program": "our DFT code", "known_error": "In our tests on over 100 crystals, our DFT code's and VASP's mean charges of an element differed by 0.01 e in the median, and by about 0.3 e at most, in perchlorates, where our DFT code's match a calculation with all the electrons."}, "notes": ["Sites are numbered by element in the order of the structure's list, and are given only where an element's atoms differ by 0.05 e or more.", "A Bader charge is not an oxidation state: in a salt it's usually smaller, and in an alloy it also counts how the atoms share the space.", "Our own script averages the atoms' charges, and gives any maximum of the density on a bond between two like atoms of a non-metal or metalloid to those atoms.", "Electrons between the atoms, as in an electride, count as an atom's unless the density has a maximum there.", "The values leave out spin–orbit coupling."], "values": {"mean_charges_e": {"Nb": 1.36, "Rh": -0.63, "Pt": -0.84}, "charges_of_unlike_sites_e": {"Rh1": -0.42, "Rh2": -0.73}, "mean_basin_volumes_Å3": {"Nb": 12.6, "Rh": 16.1, "Pt": 17.4}}, "structure": {"cell": {"a": 3.946, "b": 12.05, "c": 3.823}, "sites": [["Nb", "4i", 0, 0.3413, 0], ["Rh", "2c", 0.5, 0, 0.5], ["Rh", "4j", 0, 0.1673, 0.5], ["Pt", "2a", 0, 0, 0]], "relaxed_in": "r²SCAN", "starting_structure": "a calculated one from the Alexandria database"}, "ground_state": {"method": "r²SCAN", "program": "our DFT code", "energy_above_hull_meV_per_atom": 50, "magnetic_order": "none"}, "run_times": {"this_property": ["Our DFT code, r²SCAN single point with Bader charges (6 atoms, 972 k-points): 26 s on 4 vCPUs (AMD EPYC)."]}}